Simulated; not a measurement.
{"formula": "PrSiBO5", "space_group": "P3_1", "property": "band gap", "method": {"name": "HSE06, without phonons or spin–orbit coupling", "program": "our DFT code"}, "notes": ["Real 4f levels can lie within the gap, and absorb light below it.", "The remaining notes are on the crystal's structure and ground state.", "Pr is calculated as trivalent, with its 4f electrons held in the core, so their moment and levels are left out. Its PAW file is pslibrary's, regenerated with an added f projector that was set by agreement with VASP.", "Pr's filled 4f level can really lie above the anions' bands, and narrow the gap greatly. Pr₂O₃'s measured optical gap is 3.9 eV (quoted by Boust et al., arXiv:2110.00400), while in our test HSE06 gave 5.3 with Pr's 4f shell frozen."], "caution": "The crystal's structure or ground state is in some doubt; see the notes after the results.", "structure": {"cell": {"a": 6.869, "c": 6.656}, "sites": [["Pr", "3a", 0.0008, 0.4157, 0], ["Si", "3a", 0.0018, 0.4166, 0.4977], ["B", "3a", 0.1153, 0.0999, 0.3608], ["O", "3a", 0.0642, 0.0105, 0.562], ["O", "3a", 0.1391, 0.3305, 0.3496], ["O", "3a", 0.1477, 0.6021, 0.6633], ["O", "3a", 0.3494, 0.1546, 0.3076], ["O", "3a", 0.5268, 0.3924, 0.6691]], "relaxed_in": "r²SCAN", "starting_structure": "a guess, made by putting other elements into another crystal's structure, and relaxing or resizing it with learned potentials"}, "values": {"band_gap_eV": 7.19, "gap_type": "indirect", "valence_top_at": "K", "conduction_bottom_at": "Γ", "least_direct_gap_eV": 7.23, "least_direct_gap_at": "Γ"}, "ground_state": {"method": "r²SCAN", "program": "our DFT code", "energy_above_hull_meV_per_atom": 0, "band_gap_eV": 6.05, "magnetic_order_without_4f_moments": "none"}, "notes_on_the_results": {"notes": ["The remaining notes are on the crystal's structure and ground state.", "Learned potentials relaxed some other structures of this formula and put them higher, and DFT didn't calculate them, so one may still be lower."], "on_the_method": {"known_error": "In our tests on 19 crystals other than halides to which it gave over 6 eV, HSE06 missed the measured gap, mostly an edge of absorption, by 0.65 eV on average, and was usually too narrow."}}, "run_times": {"this_property": ["Our DFT code, HSE06 single point with band energies (24 atoms, 3×3×3 k-mesh, bands at 4 k-points): 56 s on 16 vCPUs (AMD EPYC)."]}}